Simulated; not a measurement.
{"formula": "NaNbS2", "space_group": "P6_3/mmc", "property": "relaxed structure and formation energy", "method": {"name": "r²SCAN", "program": "dft", "known_error": "On compounds other than oxides and halides in our tests, it missed measured formation enthalpies by 0.06 eV per atom and volumes by 1.6% on average. Its competing phases and elements may have used any of our builds. Put on one zero, their energies agreed within 0.13 meV per atom in nine of ten, but about one magnetic run in fifty ended in another state."}, "notes": ["A learned potential took the relaxation's first steps, and DFT finished it. No distortion of lower symmetry was looked for, except any that an order of spins or orbitals brings, so the crystal may be unstable against one.", "The hull is built from a list of measured and predicted phases of these elements, in the same method. Most of those were relaxed by a learned potential and then loosely by DFT, which in a few left the potential's cell as it was.", "In our tests the cohesive energies of 22 transition metals missed by 0.4 eV per atom on average, and a compound carries its elements' errors in proportion.", "The formation energy is relative to bcc Na, bcc Nb and orthorhombic S₈."], "structure": {"cell": {"a": 3.416, "c": 14.148}, "sites": [["Na", "2a", 0, 0, 0], ["Nb", "2b", 0, 0, 0.25], ["S", "4f", "1/3", "2/3", 0.1402]], "relaxed_in": "r²SCAN", "before_relaxation": {"source": "a measured one from the Crystallography Open Database", "space_group": "P6_3/mmc", "cell": {"a": 3.366, "c": 14.52}, "sites": [["Na", "2a", 0, 0, 0], ["Nb", "2b", 0, 0, 0.25], ["S", "4f", "1/3", "2/3", 0.142]]}}, "values": {"formation_energy_eV_per_atom": -1.433, "energy_above_hull_meV_per_atom": 0, "cohesive_energy_eV_per_atom": 4.79, "band_gap_eV": 0.79, "gap_is_direct": false, "least_direct_gap_eV": 1.53, "density_g_per_cm3": 4.18, "volume_Å3_per_atom": 17.88, "magnetic_order": "none", "dimensions_of_bonding": 3, "is_polar": false, "nearest_neighbours_Å": {"Nb–S": 2.51, "Na–S": 2.8}, "neighbours": {"Na": "6 S at 2.80 Å [NaS₆ octahedron, angles 75 to 105°]", "Nb": "6 S at 2.51 Å and 6 Nb at 3.42 Å [NbS₆ trigonal prism]", "S": "3 Nb at 2.51 Å and 3 Na at 2.80 Å"}, "shortest_distances_of_other_pairs_Å": {"Na–Na": 3.42, "Na–Nb": 3.54}, "lowest_mixture_of_other_formulas": [{"formula": "Na5Nb7S14", "space_group": "C2/c", "share_of_atoms": 0.825, "formation_energy_eV_per_atom": -1.431, "structure_is_by_analogy": true}, {"formula": "Na2S", "space_group": "Fm-3m", "share_of_atoms": 0.137, "formation_energy_eV_per_atom": -1.274, "structure_is_from": "the Materials Project"}, {"formula": "Nb14S5", "space_group": "Pnma", "share_of_atoms": 0.038, "formation_energy_eV_per_atom": -0.649, "structure_is_from": "the Materials Project"}], "energy_above_that_mixture_meV_per_atom": -53}, "measured": ["Measured at an unlisted temperature: a = 3.366 Å and c = 14.520 Å (Omloo and Jellinek, Journal of the Less-Common Metals 20, 121, 1970; COD 1538424). The relaxed volume is 0.3% larger. In the measured cell, the relaxed fractional coordinates put every atom within 0.03 Å of its measured place.", "Measured: volume 17.81 Å³/atom (diffraction)."], "notes_on_the_results": {"notes": ["Through its 6 S, Na shares faces with 2 Nb, edges with 6 Na, and corners with 12 Nb. Through its 6 S, Nb shares faces with 2 Na, edges with 6 Nb, and corners with 12 Na.", "Learned potentials relaxed some other structures of this formula and put them higher, and DFT didn't calculate them. The nearest are in space groups P-3m1 and R-3m, and are estimated to lie about 140 and 150 meV per atom higher.", "The relaxed crystal is itself among the listed phases, one from the Materials Project, and the Materials Project or the COD lists a sample in its space group.", "No moments survive from a start with parallel spins.", "The band gap is indirect, from Γ to a point near k = (0.16, 0.15, 0). The least direct gap lies at H. Here k is in the reciprocal axes of the conventional cell.", "At its size, the gap in r²SCAN is typically 20 to 40% too narrow, by our tests, and can be under half the real one."]}, "run_times": {"relaxation_and_ground_state": ["r²SCAN single point, 3 runs (8 atoms): from 7 s (98 k-points, spin-polarised) to 11 s (576 k-points) on 4 vCPUs (AMD EPYC), summing to 26 s.", "r²SCAN relaxation (8 atoms, 162 k-points, 6 steps): 6 s on 4 vCPUs (AMD EPYC).", "r²SCAN single point with band energies, 3 runs (8 atoms, 243 k-points): from 8 s (bands at 28 k-points) to 12 s (bands at 97 k-points) on 4 vCPUs (AMD EPYC), summing to 28 s.", "Together these used 4.0 vCPU-minutes."]}}